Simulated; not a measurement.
{"material": "AlN with B on 16.7% of the cation sites and Y on 16.7% of the cation sites, stress-free", "wanted": "its permittivity, stiffness and piezoelectric constants", "series": ["AlN with n B on cation sites and n Y on cation sites, in a cell of 48 formula units, stress-free: the number n changes", "AlN with 8 X on cation sites and 8 Y on cation sites, in a cell of 48 formula units, stress-free: the element X changes", "AlN with 8 B on cation sites and 8 X on cation sites, in a cell of 48 formula units, stress-free: the element X changes"], "method": "Plane-wave PAW DFT in our DFT code, at 0 K, in a neutral periodic cell of 48 formula units, Al32B8Y8N48, with a smooth cutoff centred at 570 eV (510 in HSE06). Structures were searched with the learned potential PET-MAD, and relaxed on the forces of r²SCAN+rVV10. The cations are in one fixed quasi-random arrangement. The cell's a and c are relaxed, and it keeps its hexagonal shape. Values in r²SCAN, PBEsol, LDA and HSE06 are each relaxed again in that functional, on its own lattice. Gaps are between the last filled and the first empty level on four k-points that include Γ, after a search for lower electronic states. Optical permittivities and Born charges are by perturbation theory, on k-points that our DFT code refines. The ions' harmonic response, the stiffness and the Berry phases are by finite differences on the k-point (¼, ¼, ¼), and in HSE06 on those four points.", "definitions": "Permittivities are relative and at fixed strain, stiffnesses are at fixed field, and piezoelectric constants are the proper ones. All are those of one domain, with no part from moving walls, hopping defects or a change of phase. Axis 3 is c, from a cation to the anion that it bonds along c, and the tensors are averaged about it. d33f = e33/C33 and e31f = e31 − e33·C13/C33 are a clamped film's, kt² = e33²/(e33² + ε₀·ε33·C33), and the sound speed is the longitudinal one at open circuit. The effective polar frequency is that at which one vibration with all the Born charges' strength would give the ions' part of the permittivity. The shifts are means along axis 3, for a field or a strain along it, and linearity is tested only there. Coordinations are Hoppe's effective ones.", "known_errors": ["Mean errors of r²SCAN+rVV10 against measurements at room temperature, with marks that were set beforehand: undoped wurtzites' stiffness, 5% on 15 values (mark 10%); undoped wurtzites' piezoelectric constants, 17% on 6 values (mark 20%); undoped wurtzites' static permittivity, 8% on 5 values (mark 15%); AlScN's stiffness, 5% on 14 values (mark 10%) and 8% on 6 changes with doping (mark 50%); AlScN's piezoelectric constants e, 10% on 11 values (mark 20%) and 22% on 2 changes with doping (mark 50%); AlScN's piezoelectric constants d, 13% on 7 values (mark 30%); d33 in wurtzite alloys other than AlScN, 57% on 4 values (mark 30%), which misses; their gain in d33, 37% on 6 changes with doping (mark 50%); AlN alloys' coupling, 36% on 7 values (mark 30%) and 65% on 2 changes with doping (mark 50%), which misses; AlN alloys' sound speed, 6% on 5 values (mark 7%) and 20% on 3 changes with doping (mark 50%); AlN alloys' static permittivity, 19% on 8 values (mark 20%); wurtzites' optical permittivity, 12% on 11 values (mark 10%) and 37% on 5 changes with doping (mark 50%), which misses.", "For AlN and its alloys alone, the sizes were off by these amounts: static permittivity −35 to +15% (9 values); constants e −13 to +24% (14 values); constants d −22 to +28% (9 values); coupling −4 to +94% (7 values); stiffness −16 to +14% (19 values); optical permittivity −6 to −3% (3 values).", "Most alloys' measured values are films' or resonators', and laboratories differ by up to about half, so that error may not all be the method's. Strained films, GaN's piezoelectric constants and hosts other than AlN, GaN and ZnO weren't checked against measurements.", "Against denser k-meshes, in three alloys, the semilocal permittivities, stiffnesses and e33 moved by 0.2% at most, and the shears' e by under 2%.", "In 8 polar cells VASP, along our DFT code's patterns of shifts, differed on average by 12.6% in the ions' part of ε33, 1.2% in e33 and 0.3% in C33.", "In 12 nitride alloys, the standard deviation between two or three quasi-random arrangements was 0 to 8% in e33, 1 to 12% in d33f and 0 to 5% in ε33."], "phases": {"wurtzite": {"static_permittivity_33": {"r²SCAN+rVV10": 13.03, "r²SCAN": 13.17, "PBEsol": 14.15, "LDA": 13.79, "HSE06": 12.86}, "static_permittivity_11": {"r²SCAN+rVV10": 10.67, "r²SCAN": 10.65, "PBEsol": 11.46, "LDA": 11.36, "HSE06": 10.43}, "optical_permittivity_33": {"r²SCAN+rVV10": 5.0, "r²SCAN": 4.97, "PBEsol": 5.5, "LDA": 5.42, "HSE06": 4.79}, "optical_permittivity_11": {"r²SCAN+rVV10": 4.94, "r²SCAN": 4.9, "PBEsol": 5.43, "LDA": 5.38, "HSE06": 4.71}, "e33_C_per_m2": {"r²SCAN+rVV10": 1.82, "r²SCAN": 1.75, "PBEsol": 1.98, "LDA": 2.03, "HSE06": 1.86}, "e31_C_per_m2": {"r²SCAN+rVV10": -0.49, "r²SCAN": -0.47, "PBEsol": -0.49, "LDA": -0.49, "HSE06": -0.49}, "e15_C_per_m2": {"r²SCAN+rVV10": -0.38, "r²SCAN": -0.36, "PBEsol": -0.37, "LDA": -0.39, "HSE06": -0.37}, "d33_pm_per_V": {"r²SCAN+rVV10": 9.7, "r²SCAN": 9.4, "PBEsol": 11.6, "LDA": 11.3, "HSE06": 10.1}, "d31_pm_per_V": {"r²SCAN+rVV10": -4.3, "r²SCAN": -4.2, "PBEsol": -5.2, "LDA": -5.1, "HSE06": -4.4}, "d15_pm_per_V": {"r²SCAN+rVV10": -3.9, "r²SCAN": -3.7, "PBEsol": -4.2, "LDA": -4.2, "HSE06": -3.7}, "d33f_pm_per_V": {"r²SCAN+rVV10": 6.33, "r²SCAN": 6.2, "PBEsol": 7.38, "LDA": 7.17, "HSE06": 6.55}, "e31f_C_per_m2": {"r²SCAN+rVV10": -1.2, "r²SCAN": -1.15, "PBEsol": -1.3, "LDA": -1.32, "HSE06": -1.22}, "thickness_coupling_kt2_percent": {"r²SCAN+rVV10": 9.1, "r²SCAN": 8.5, "PBEsol": 10.4, "LDA": 10.7, "HSE06": 9.7}, "C33_GPa": {"r²SCAN+rVV10": 287, "r²SCAN": 282, "PBEsol": 268, "LDA": 284, "HSE06": 283}, "C11_GPa": {"r²SCAN+rVV10": 257, "r²SCAN": 253, "PBEsol": 235, "LDA": 245, "HSE06": 253}, "C12_GPa": {"r²SCAN+rVV10": 114, "r²SCAN": 109, "PBEsol": 105, "LDA": 109, "HSE06": 110}, "C13_GPa": {"r²SCAN+rVV10": 113, "r²SCAN": 110, "PBEsol": 110, "LDA": 116, "HSE06": 112}, "C44_GPa": {"r²SCAN+rVV10": 97, "r²SCAN": 97, "PBEsol": 90, "LDA": 92, "HSE06": 99}, "sound_speed_along_c_km_per_s": {"r²SCAN+rVV10": 9.24, "r²SCAN": 9.16, "PBEsol": 9.0, "LDA": 9.16, "HSE06": 9.21}, "gap_eV": {"r²SCAN+rVV10": 2.75, "r²SCAN": 2.72, "PBEsol": 2.28, "LDA": 2.33, "HSE06": 3.47}, "lattice_constants_A": {"r²SCAN+rVV10": [3.218, 4.868], "r²SCAN": [3.225, 4.875], "PBEsol": [3.223, 4.863], "LDA": [3.195, 4.827], "HSE06": [3.222, 4.857]}, "what_explains_them_in_r²SCAN+rVV10": {"c_over_a": 1.513, "mean_u": 0.3859, "least_and_most_buckling_of_a_column_A": [0.03, 0.84], "volume_per_cation_site_A3": 21.83, "density_g_per_cm3": 3.697, "by_element": {"Al": {"coordination": 3.9, "bond_A": 1.897, "bader_charge_e": 2.49, "born_charge_11_33_e": [2.61, 2.74], "shift_against_N_pm_per_MV_per_cm": 0.28, "shift_against_N_pm_per_percent_of_strain": 1.02}, "B": {"coordination": 3.0, "bond_A": 1.517, "bader_charge_e": 2.25, "born_charge_11_33_e": [2.15, 2.56], "shift_against_N_pm_per_MV_per_cm": 0.18, "shift_against_N_pm_per_percent_of_strain": 0.11}, "Y": {"coordination": 4.3, "bond_A": 2.239, "bader_charge_e": 1.99, "born_charge_11_33_e": [3.37, 3.58], "shift_against_N_pm_per_MV_per_cm": 0.58, "shift_against_N_pm_per_percent_of_strain": 1.95}, "N": {"coordination": 2.6, "bond_A": 1.751, "bader_charge_e": -2.37, "born_charge_11_33_e": [-2.66, -2.85]}}, "largest_shear_stress_that_the_held_shape_leaves_GPa": 3.9, "effective_polar_frequency_11_33_per_cm": [558, 505], "ions'_part_of_the_permittivity_33": {"linear": 8.04, "between fields of ±1 MV/cm": 8.01}, "with_the_ions_clamped": {"e33_C_per_m2": -0.45, "C33_GPa": 442}, "ions'_part_of_e33_C_per_m2": {"linear": 2.27, "between strains of ±0.5%": 2.27}}}}, "changes": {"from": "AlN, stress-free", "the wurtzite phase's static permittivity along c": {"r²SCAN+rVV10": 3.88, "r²SCAN": 4.0, "PBEsol": 4.36, "LDA": 4.26, "HSE06": 3.71, "methods_agree_on_the_sign": "yes"}, "the wurtzite phase's e33, in C/m²": {"r²SCAN+rVV10": 0.31, "r²SCAN": 0.29, "PBEsol": 0.39, "LDA": 0.39, "HSE06": 0.33, "methods_agree_on_the_sign": "yes"}, "the wurtzite phase's d33 with its plane clamped, in pm/V": {"r²SCAN+rVV10": 2.41, "r²SCAN": 2.39, "PBEsol": 2.9, "LDA": 2.74, "HSE06": 2.53, "methods_agree_on_the_sign": "yes"}, "the wurtzite phase's thickness coupling kt², in %": {"r²SCAN+rVV10": 2.3, "r²SCAN": 2.1, "PBEsol": 2.8, "LDA": 2.8, "HSE06": 2.6, "methods_agree_on_the_sign": "yes"}, "the wurtzite phase's C33, in GPa": {"r²SCAN+rVV10": -97, "r²SCAN": -102, "PBEsol": -86, "LDA": -87, "HSE06": -98, "methods_agree_on_the_sign": "yes"}}, "r²SCAN+rVV10_structure_of_the_wurtzite_phase": {"cell_A": [[9.655, 0.0, 0.0], [0.0, 11.148, 0.0], [0.0, 0.0, 9.737]], "fractional_positions": {"Al": "0.9909 0.0171 0.9979; 0.1702 0.2274 0.9928; 0.9956 0.1631 0.2431; 0.9863 0.0110 0.4942; 0.1446 0.2520 0.4798; 0.9919 0.1765 0.7411; 0.1864 0.4055 0.7533; 0.0065 0.6796 0.2514; 0.1691 0.9471 0.2457; 0.9949 0.4979 0.5187; 0.9868 0.6816 0.7540; 0.1499 0.9445 0.7486; 0.3276 0.1621 0.2460; 0.5061 0.3905 0.2618; 0.4975 0.2232 0.5154; 0.3445 0.4808 0.0053; 0.5011 0.7670 0.9774; 0.4957 0.9261 0.2307; 0.5050 0.7454 0.5126; 0.4751 0.9139 0.7416; 0.8294 0.2410 0.9970; 0.6658 0.1561 0.2489; 0.6671 0.9813 0.4932; 0.8173 0.2410 0.5071; 0.6646 0.1362 0.7513; 0.8156 0.4036 0.7466; 0.6702 0.5020 0.0039; 0.8405 0.9130 0.2296; 0.6608 0.4907 0.5205; 0.8279 0.7462 0.5072; 0.6733 0.6698 0.7577; 0.8238 0.9182 0.7614", "B": "0.1754 0.4509 0.2619; 0.3135 0.0001 0.9820; 0.2783 0.0483 0.5163; 0.3635 0.1263 0.7592; 0.5136 0.4696 0.7845; 0.3906 0.6388 0.7877; 0.7192 0.0184 0.0169; 0.8337 0.7173 0.0153", "Y": "0.0153 0.4925 0.9703; 0.1750 0.7729 0.9679; 0.1693 0.7723 0.4971; 0.4944 0.2386 0.9698; 0.3224 0.6628 0.2251; 0.3352 0.4814 0.4998; 0.8624 0.4184 0.2602; 0.6564 0.6797 0.2505", "N": "0.9948 0.0049 0.1895; 0.1623 0.2264 0.1837; 0.9794 0.1712 0.4363; 0.1324 0.4126 0.4057; 0.9803 0.0109 0.6885; 0.1376 0.2694 0.6663; 0.9955 0.1785 0.9340; 0.2097 0.3852 0.9359; 0.0738 0.5279 0.1889; 0.1497 0.7843 0.2312; 0.9771 0.6529 0.4430; 0.1747 0.9726 0.4461; 0.0145 0.5080 0.7154; 0.1414 0.7766 0.7267; 0.9597 0.6833 0.9441; 0.1588 0.9605 0.9407; 0.3328 0.0079 0.1611; 0.4996 0.2338 0.2021; 0.3224 0.1619 0.4475; 0.5251 0.3851 0.4548; 0.3136 0.0209 0.6671; 0.4832 0.1984 0.7127; 0.3175 0.1292 0.9076; 0.5132 0.4363 0.9272; 0.3263 0.4576 0.2116; 0.4879 0.7752 0.1604; 0.3534 0.6662 0.4458; 0.5252 0.8922 0.4217; 0.3763 0.5144 0.7228; 0.4883 0.7345 0.7209; 0.3600 0.6445 0.9359; 0.4180 0.9097 0.9198; 0.6761 0.9984 0.1667; 0.8281 0.2358 0.1895; 0.6635 0.1477 0.4460; 0.8290 0.4122 0.4902; 0.6541 0.9772 0.6890; 0.8115 0.2396 0.6991; 0.6856 0.1336 0.9463; 0.8141 0.4023 0.9452; 0.6509 0.4866 0.1936; 0.8507 0.7491 0.1652; 0.6654 0.6547 0.4799; 0.8406 0.9056 0.4305; 0.6496 0.4980 0.7165; 0.8256 0.7565 0.6972; 0.6879 0.6756 0.9584; 0.8224 0.9410 0.9522"}}, "run_times": ["one phase's search with PET-MAD, and its r²SCAN+rVV10 relaxations in our DFT code, 2 runs (96 atoms): 235 to 351 s each on 8 vCPUs (AMD EPYC, Intel Xeon).", "r²SCAN+rVV10 relaxations and responses to fields and strains, for 1 phase, in our DFT code (96 atoms): 856 s on 16 vCPUs (AMD EPYC).", "the phases relaxed again in r²SCAN, in our DFT code, with steps from PET-MAD (96 atoms): 69 s on 8 vCPUs (Intel Xeon).", "r²SCAN relaxations and responses to fields and strains, for 1 phase, in our DFT code (96 atoms): 513 s on 16 vCPUs (AMD EPYC).", "the phases relaxed again in PBEsol, in our DFT code, with steps from PET-MAD (96 atoms): 33 s on 8 vCPUs (AMD EPYC).", "PBEsol relaxations and responses to fields and strains, for 1 phase, in our DFT code (96 atoms): 419 s on 16 vCPUs (Intel Xeon).", "the phases relaxed again in LDA, in our DFT code, with steps from PET-MAD (96 atoms): 37 s on 8 vCPUs (AMD EPYC).", "LDA relaxations and responses to fields and strains, for 1 phase, in our DFT code (96 atoms): 404 s on 16 vCPUs (Intel Xeon).", "HSE06 relaxations and responses to fields and strains, for 1 phase, in our DFT code (96 atoms): 4,020 s on 16 vCPUs (AMD EPYC)."]}